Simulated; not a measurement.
{"formula": "AgSnTe2", "space_group": "R-3m", "property": "orbital make-up of the electronic states", "method": {"name": "r²SCAN+rVV10, with Löwdin's projections of the states", "program": "our DFT code", "known_error": "In our tests on 61 crystals, our DFT code and VASP agreed within 0.05 eV on a centre and 1 point on a share nine times in ten, but another choice of orbitals often changes a share by 10 to 60% of itself, and typically moves a centre by 0.1 eV, or by 0.3 for an early metal's d and 0.7 for a metal's p."}, "notes": ["Our DFT code projects the states on free atoms' orbitals, made orthogonal by Löwdin's method, and our own script averages over energy, so counts and shares are approximate.", "A shell's centre is the mean energy of the middle 80% of its filled states, over all its element's atoms, and its marks are the means around their 10% and 90% points. Its count includes its share of the bonds, so a formally empty shell has one too.", "Energies are from the Fermi level, and states are counted down to −12 eV, or −17 for Sn 5s, Sn 5p, Te 5s and Te 5p. A shell may have gaps between its marks, so its centre is a mean and needn't be a level. Weight in a distant band can pull a mark far out, and the centre too.", "Densities of states are of both spins, and are converged to about 5%, except beside narrow peaks and in dips. Those at the Fermi level are averaged over about 0.1 eV, so beside a steep edge they take in its tail.", "The rest of the states lies in shells that aren't named, such as most elements' outer s, or in no orbital, as between the atoms. Most metals' empty p shells aren't projected on, so their neighbours' counts and shares take in part of that weight.", "These states are calculated without spin–orbit coupling, which would split Sn 5p and Te 5p."], "caution": "The crystal's structure or ground state is in some doubt; see the notes after the results.", "values": {"filled_shells": {"Ag 4d": {"electrons_per_atom": 9.9, "centre_eV": -4.32, "lower_mark_eV": -5.0, "upper_mark_eV": -3.0}, "Sn 5s": {"electrons_per_atom": 1.7, "centre_eV": -6.65, "lower_mark_eV": -10.3, "upper_mark_eV": -1.5}, "Sn 5p": {"electrons_per_atom": 2.1, "centre_eV": null, "lower_mark_eV": null, "upper_mark_eV": -1.2}, "Te 5s": {"electrons_per_atom": 1.8, "centre_eV": -11.33, "lower_mark_eV": -12.3, "upper_mark_eV": -6.8}, "Te 5p": {"electrons_per_atom": 4.4, "centre_eV": -2.88, "lower_mark_eV": -5.9, "upper_mark_eV": -0.7}}, "states_at_the_fermi_level_per_eV_per_atom": 0.22, "mean_states_per_eV_per_atom_in_ranges_from_the_fermi_level": {"−1.5 to 0 eV": 0.54, "−0.3 to 0 eV": 0.29, "0 to 0.3 eV": 0.23, "0 to 1.5 eV": 0.2}, "shares_at_the_fermi_level_percent": {"Te 5p": 56, "Sn 5s": 19, "Sn 5p": 9, "Ag 4d": 6, "Te 5s": 2, "the rest": 8}, "states_at_the_fermi_level_per_eV_per_atom_of_its_element": {"Ag 4d": 0.052, "Sn 5s": 0.17, "Sn 5p": 0.082, "Te 5s": 0.011, "Te 5p": 0.24}}, "structure": {"cell": {"a": 4.263, "c": 20.75}, "sites": [["Ag", "3a", 0, 0, 0], ["Sn", "3b", 0, 0, 0.5], ["Te", "6c", 0, 0, 0.2539]], "relaxed_in": "r²SCAN+rVV10", "starting_structure": "a calculated one from the Open Quantum Materials Database"}, "ground_state": {"method": "r²SCAN+rVV10", "program": "our DFT code", "energy_above_hull_meV_per_atom": 0, "magnetic_order": "none"}, "notes_on_the_results": {"notes": ["Part of Sn 5p lies far down, among the s bands, which pull its lower mark down to −11.6 eV, and can pull its centre too, which comes out at −4.19 eV, so neither is given as a value.", "Within 1.5 eV of the Fermi level the density of states, per eV and atom and averaged over about 0.1 eV, is highest (0.70) at the lower end of that range. Within 1.5 eV of the Fermi level it is lowest (0.11) at +1.20 eV.", "The remaining notes are on the crystal's structure and ground state.", "Learned potentials relaxed some other structures of this formula and put them higher, and DFT didn't calculate them, so one may still be lower."]}, "run_times": {"this_property": ["Our DFT code, r²SCAN+rVV10 single point with density of states (4 atoms, 10×10×10 k-mesh, 18×18×18 k-mesh for the density of states): 19 s on 16 vCPUs (AMD EPYC)."]}}